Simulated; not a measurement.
{"fragment": "CHC(O)O", "formula": "C2HO2", "face": "Pt(111)", "about": "Part of a network of reactions for the thermal atomic layer deposition of Pt on itself. The slab was cut from the crystal at rev-vdW-DF2's lattice (a = 3.954 Å), and is 6.8 Å thick, with its lowest 50% of atoms held. In rev-vdW-DF2's tests of this slab with Cl, CO and an adatom, a finer k-mesh than the energies' moved an energy of adsorption by up to 0.02 eV (1.5%), a wider cell (where the site was the same) by 0.03 eV (1.7%), and more held layers by 0.04 eV (2.7%), where the percentages are of those energies' mean size.", "method": "Plane-wave PAW DFT. rev-vdW-DF2 made the structures and vibrations, from starts that learned potentials proposed, and r²SCAN+rVV10, optB88-vdW and RPBE are single points on those structures. optB88-vdW is close kin to rev-vdW-DF2, so their agreement shows little, and RPBE has no dispersion, so it binds large fragments too weakly. A star marks what is adsorbed. Each fragment is alone in its cell on a clean face, where a film that grows is crowded and rough. Energies are electronic, with no zero-point energy unless they say so. The slab is Pt76, with its lowest 38 atoms held, in a cell of 1.29 nm² by 22.5 Å, with a dipole correction. Its k-mesh is 2×2 shifted for structures and 3×3 shifted for energies, which are extrapolated from a Gaussian smearing of 0.2 eV. Each energy had a search for lower electronic states. rev-vdW-DF2's also tested for a magnet, and the other methods have spin only where it found one. Free molecules and solids were relaxed in rev-vdW-DF2 too, in cells and meshes of their own, and each method has one cutoff for them and the slab. Atoms count as bonded within 1.22 times the sum of their covalent radii plus 0.1 Å, and hollows of different stacking aren't told apart. Wavenumbers are with the slab held still, so by the reduced mass the stretch of a bond to one of its atoms is too low, by up to about half where that atom is much the lighter.", "search": "The learned potential PET-MAD relaxed 112 starts, which were made by docking it at random sites. It then tried 64 changes to the lowest. Another learned potential relaxed 144 more starts. DFT relaxed 2 of the proposed structures.", "known_errors": ["Against 9 binding energies of H, O and small molecules on Ru, Rh and Ir, derived from measurements, the mean absolute error was 0.33 eV (29% of the mean size) in rev-vdW-DF2, 0.49 (43%) in r²SCAN+rVV10, 0.33 (29%) in optB88-vdW and 0.29 (25%) in RPBE. In rev-vdW-DF2, all of them were too strong. RPBE's error is mostly that of NH₃ and two alkanes, which it binds too weakly or not at all. In rev-vdW-DF2, 7 differences between them of over 0.2 eV (0.61 on average) were 25% off, and 100% had the right sign. So rev-vdW-DF2 missed our pass mark (0.2 eV and 25%, with differences under 50% off and 85% right in sign). Trends between faces are barely tested. No measured case had a halogen, a precursor or a large ligand, or was on Mo or a compound.", "A random 75 early fragments were searched again, about three times as hard and from another seed. In rev-vdW-DF2 that found a state over 0.1 eV lower (3% of a mean formation energy) in 6 of them, by at most 0.8 eV. The larger ones among them had had about 50 to 65 starts on PET-MAD, where later ones have 112."], "first_starts_that_became_something_else_on_PET-MAD": {"OCHCO*": 2}, "formation_energy_eV": {"reaction": "2 CH4(g) + 2 H2O(g) → CHC(O)O* + 5.5 H2(g)", "rev-vdW-DF2": 3.45, "r²SCAN+rVV10": 3.67, "optB88-vdW": 3.38, "RPBE": 4.54, "range": "1.16 eV, 31% of their mean size (0.29 eV without RPBE)", "signs": "agree"}, "in_rev-vdW-DF2": {"bonded": "C to 2 Pt; O to 1 Pt", "bonds_to_the_slab_Å": {"C1–Pt(s)": [2.06, 2.06], "O5–Pt(s)": [2.03]}, "own_bonds_Å": {"C1–H2": 1.1, "C1–C3": 1.51, "C3–O4": 1.22, "C3–O5": 1.32}, "bader_charge_e": -0.49, "bader_charges_e": {"C1": -0.16, "H2": 0.09, "C3": 1.57, "O4": -1.03, "O5": -0.96}, "work_function_eV": {"clean": 5.95, "with_it": 6.53}, "d_band_centre_of_the_bonded_atoms_when_clean_eV": -2.18, "largest_move_of_a_slab_atom_Å": 0.14, "wavenumbers_cm-1": "64 130 146 320 330 360 640 675 676 831 868 1136 1181 1630 2972", "poses_and_their_eV_above_it_on_the_structures_mesh": [["C to 2 Pt; O to 1 Pt", 0.0], ["C to 2 Pt; C to 1 Pt; O to 1 Pt (×2)", 0.78]], "structure_Å": "C1 0.00 0.00 1.66; H2 -0.37 -0.85 2.25; C3 0.49 1.10 2.57; O4 0.42 0.94 3.78; O5 0.97 2.21 2.06; Pt(s) -1.26 0.59 0.14; Pt(s) 1.29 -0.51 0.14; Pt(s) 1.01 2.34 0.03"}, "run_times": ["a search for a fragment's poses with the learned potential PET-MAD (81 atoms): 712 s on 16 vCPUs (Intel Xeon).", "relaxations with a learned potential, and not DFT (81 atoms): 28 s on one shared H100.", "rev-vdW-DF2 relaxation of a slab, 3 runs (76 to 81 atoms): 85 to 162 s each on 16 vCPUs (AMD EPYC, Intel Xeon).", "rev-vdW-DF2 single point on a slab, with a search for lower electronic states, 3 runs (76 to 81 atoms): 46 to 852 s each on 16 vCPUs (AMD EPYC, Intel Xeon).", "r²SCAN+rVV10 single point on a slab, with a search for lower electronic states, 2 runs (76 to 81 atoms): 208 to 396 s each on 16 vCPUs (AMD EPYC).", "optB88-vdW single point on a slab, with a search for lower electronic states, 2 runs (76 to 81 atoms): 71 to 217 s each on 16 vCPUs (AMD EPYC, Intel Xeon).", "RPBE single point on a slab, with a search for lower electronic states, 2 runs (76 to 81 atoms): 78 to 186 s each on 16 vCPUs (AMD EPYC, Intel Xeon).", "rev-vdW-DF2 force constants of an adsorbate by finite differences in the DFT code (81 atoms): 658 s on 16 vCPUs (Intel Xeon)."]}